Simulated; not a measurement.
{"formula": "MnNi15Al4", "space_group": "P4/mmm", "property": "electric field gradients and quadrupole couplings", "method": {"name": "r²SCAN", "program": "our DFT code", "known_error": "In our tests on 74 crystals, none a known magnet or with a U, 83 quadrupole couplings lay typically 10% from the measured ones, but small ones can be far off, and in four salts with nearly degenerate d orbitals Fe's Mössbauer splittings were mostly 1.6 to 3 times too large."}, "notes": ["The gradients are for atoms at rest. Vzz is the tensor's principal value of largest size. A coupling is the size of eQVzz/h, for the isotope's tabulated quadrupole moment Q (Stone, IAEA, INDC(NDS)-0833, 2021). A site's number counts its element's sites in the structure's order.", "The gradients are those of the magnetic state, whose order, uneven filling of the orbitals or slight distortion can give a site a gradient or an asymmetry that the structure's symmetry forbids. Where it makes a site's atoms differ, the largest is given. An NQR line leaves out the hyperfine field of that order, which would split it.", "The remaining notes are on the crystal's structure and ground state.", "r²SCAN can give a metal moments that are too large, or that the real one lacks, and can choose the wrong order."], "caution": "Some of these results are doubtful; see the notes after them.", "structure": {"cell": {"a": 3.536, "c": 17.613}, "sites": [["Mn", "1a", 0, 0, 0], ["Ni", "1c", 0.5, 0.5, 0], ["Ni", "2e", 0, 0.5, 0.5], ["Ni", "2h", 0.5, 0.5, 0.2012], ["Ni", "2h", 0.5, 0.5, 0.4003], ["Ni", "4i", 0, 0.5, 0.1011], ["Ni", "4i", 0, 0.5, 0.3004], ["Al", "2g", 0, 0, 0.2008], ["Al", "2g", 0, 0, 0.4002]], "relaxed_in": "r²SCAN", "starting_structure": "a calculated one from the Alexandria database"}, "values": {"sites": {"Mn": {"Vzz_1e21_V_per_m2": 0.16, "asymmetry": 0.0, "isotope": "55Mn", "quadrupole_coupling_size_MHz": 1.29, "highest_NQR_line_MHz": 0.386}, "Ni1": {"Vzz_1e21_V_per_m2": 1.13, "asymmetry": 0.0, "isotope": "61Ni", "quadrupole_coupling_size_MHz": 4.41, "highest_NQR_line_MHz": 2.2}, "Ni2": {"Vzz_1e21_V_per_m2": -1.59, "asymmetry": 0.07, "isotope": "61Ni", "quadrupole_coupling_size_MHz": 6.21, "highest_NQR_line_MHz": 3.11}, "Ni3": {"Vzz_1e21_V_per_m2": -1.18, "asymmetry": 0.0, "isotope": "61Ni", "quadrupole_coupling_size_MHz": 4.62, "highest_NQR_line_MHz": 2.31}, "Ni4": {"Vzz_1e21_V_per_m2": -1.48, "asymmetry": 0.0, "isotope": "61Ni", "quadrupole_coupling_size_MHz": 5.81, "highest_NQR_line_MHz": 2.91}, "Ni5": {"Vzz_1e21_V_per_m2": -0.21, "asymmetry": 0.72, "isotope": "61Ni", "quadrupole_coupling_size_MHz": 0.808, "highest_NQR_line_MHz": 0.437}, "Ni6": {"Vzz_1e21_V_per_m2": -1.68, "asymmetry": 0.1, "isotope": "61Ni", "quadrupole_coupling_size_MHz": 6.57, "highest_NQR_line_MHz": 3.29}, "Al1": {"Vzz_1e21_V_per_m2": -0.05, "asymmetry": 0.0, "Vzz_axis": "along c", "isotope": "27Al", "quadrupole_coupling_size_MHz": 0.167, "highest_NQR_line_MHz": 0.05}, "Al2": {"Vzz_1e21_V_per_m2": 0.01}}}, "ground_state": {"method": "r²SCAN", "program": "our DFT code", "energy_above_hull_meV_per_atom": 5, "magnetic_order": "ferromagnetic"}, "notes_on_the_results": {"notes": ["At Al2, a coarser mesh of k-points changes the gradient by 67%.", "By Löwdin's projections, Al1's p orbital along the axis of Vzz holds 0.88 electrons, and the two across it 0.85 each on average; Al2's p orbital along the axis of Vzz holds 0.84 electrons, and the two across it 0.84 each on average. These counts move charge from anions to cations, so they compare only between sites with like neighbours, and to about 0.03 electron. In our tests an imbalance of under 0.2 electron followed the gradient poorly.", "The gradient at Ni1, Ni2, Ni3, Ni4, Ni5 and Ni6 is less sure than the known error says. In our repeats of gradients over 0.3 × 10²¹ V/m² that passed our other checks, our DFT code's and VASP's sizes differed by over a quarter at 17 of 48 sites of Ni and 12 of 44 of Ir, against 4% of all others.", "At Mn, Ni1, Ni2, Ni3, Ni4, Ni5 and Ni6, a coarser mesh of k-points may change the gradient by up to a quarter, or by 0.04 × 10²¹ V/m² where it is small.", "At Al2 the asymmetry comes out as 0.00, with Vzz along c, and 27Al's coupling and highest NQR line as 0.038 and 0.012 MHz. Only Vzz is given as a value, and it shows only that the gradient is near zero, since in a metal so small a one may be mostly the k-mesh's noise."]}, "run_times": {"this_property": ["Our DFT code, r²SCAN single point with electric field gradients, 2 runs (20 atoms, spin-polarised): 74 s (900 k-points) and 87 s (392 k-points) on 16 vCPUs.", "Our DFT code, r²SCAN single point (20 atoms, 1,014 k-points, spin-polarised): 2.1 min on 16 vCPUs (Intel Xeon).", "Together these used 77 vCPU-minutes."]}}